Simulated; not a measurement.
{"formula": "Cu4In3Sn", "space_group": "Pmm2", "property": "Mössbauer parameters", "of": {"nucleus": "119Sn"}, "method": {"name": "r²SCAN", "program": "dft", "known_error": "In our tests its isomer shifts missed 27 measured ones by 0.12 mm/s on average, and its splittings were typically a quarter off, and too large for tin(II)."}, "notes": ["The parameters are for atoms at rest. Velocities are for the γ ray of 23.87 keV. The splitting has the sign of eQVzz, for the excited level's tabulated quadrupole moment Q of −132 mb (Stone, IAEA, INDC(NDS)-0833, 2021).", "The isomer shift is against CaSnO₃ or SnO₂, from the density at the nucleus by a straight line that is fitted to the measured shifts of 27 sites. How well it ranks similar crystals hasn't been tested.", "Spin–orbit coupling is left out, which can move the gradients at and beside In and Sn. In our tests it moved some heavy elements' by next to nothing, and Bi's in Bi₂Se₃ by over half.", "The remaining notes are on the crystal's structure and ground state.", "r²SCAN puts grey tin, the reference for Sn, about 0.1 eV per atom too far below white tin, the metal (against the real difference in Mehl et al., arXiv:2010.07168). So a metal's formation energy can be about 0.1 eV too high for each Sn atom, as our fit to measured intermetallics also finds, with a wide scatter. That changes its energy above the hull only where elemental Sn is a competing phase."], "structure": {"cell": {"a": 3.547, "b": 4.101, "c": 9.711}, "sites": [["Cu", "1a", 0, 0, 0], ["Cu", "1b", 0, 0.5, 0.1492], ["Cu", "1c", 0.5, 0, 0.5029], ["Cu", "1d", 0.5, 0.5, 0.652], ["In", "1a", 0, 0, 0.7204], ["In", "1b", 0, 0.5, 0.4283], ["In", "1c", 0.5, 0, 0.2259], ["Sn", "1d", 0.5, 0.5, 0.9301]], "relaxed_in": "r²SCAN", "starting_structure": "a guess, made by putting other elements into another crystal's structure, and relaxing or resizing it with learned potentials"}, "values": {"sites": {"Sn": {"isomer_shift_mm_per_s": 2.22, "quadrupole_splitting_mm_per_s": -0.53, "Vzz_1e21_V_per_m2": 5.87, "asymmetry": 0.74, "Vzz_axis": "along a"}}}, "ground_state": {"method": "r²SCAN", "program": "dft", "energy_above_hull_meV_per_atom": 77, "magnetic_order": "none"}, "notes_on_the_results": {"notes": ["By Löwdin's projections, Sn's valence shell holds 1.58 s and 2.77 p electrons, of which the p orbital along the axis of Vzz holds 0.87 electrons, and the two across it 0.95 each on average. These counts move charge from anions to cations, so they compare only between sites with like neighbours, and to about 0.03 electron. In our tests an imbalance of under 0.2 electron followed the gradient poorly. In a few test crystals an s electron was worth about +3.6 mm/s of shift, and a p electron −0.4."]}, "run_times": {"this_property": ["r²SCAN single point with electric field gradients, 2 runs (8 atoms): 28 s (1,320 k-points) and 45 s (2,688 k-points) on 16 vCPUs (AMD EPYC).", "r²SCAN single point (8 atoms, 616 k-points): 71 s on 4 vCPUs (AMD EPYC).", "Together these used 24 vCPU-minutes."]}}